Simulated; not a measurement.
{"subject": "Segregation of O as an interstitial to the Σ3 (112)[1-10] symmetric tilt boundary of CoSi2 (fluorite)", "series": ["Guests as interstitials at the Σ3 (112)[1-10] symmetric tilt boundary of CoSi2 (fluorite), in which the guest changes", "O as an interstitial at the grain boundaries of CoSi2 (fluorite), in which the boundary changes"], "method": "Plane-wave PAW r²SCAN, at a cutoff of 540 eV, with no spin–orbit coupling, zero-point energy or entropy. The periodic cell has 198 sites and one guest for every 1.04 nm² of the boundary, 9.2 Å from its images. Its size is fixed, and its second boundary, whose atoms are held, is 12.1 Å away. The learned potential PET-MAD proposed forms at the boundary from 66 starts. r²SCAN relaxed 6 of those forms, mostly the likeliest to be lowest. The perfect crystal, in a cell of 96 sites, was searched likewise. Throughout, the perfect crystal included, the guest is an added atom. It may prefer another sort of site, which isn't compared here. A guest beside a vacancy wasn't tried, and a large one may lie lower there. Relaxations ran to 0.015 eV/Å, looser than the program's default, on 4 k-points with a Gaussian smearing of 0.25 eV. Each energy is a single point on 24 k-points, at a smearing of 0.15 eV, with a search for lower electronic states, extrapolated to no smearing. In those the program solves a few k-points and interpolates to the rest, which isn't its default, and the search's trials take a coarser mesh. The other cells' meshes are about as dense. The other methods are such single points on r²SCAN's lowest structures, scaled to their own volume of CoSi2: PBEsol (510 eV, lengths × 0.9993) and RPBE (510 eV, lengths × 1.0144). Neighbours are an element's atoms up to 1.25 times as far as its nearest. A segregation energy is a form's energy less that of the guest's lowest form in the perfect crystal, so a negative one means that the boundary binds it. Whether the guest would dissolve or precipitate isn't tested.", "known_errors": "In our tests on 6 cases in conducting compounds, twice the area moved the lowest segregation energy by 0.03 eV on average (3% of the mean size, and at most 0.05 eV), and the change in the work of separation by 0.02 eV on average (2% of the mean size, and at most 0.03 eV). Harder searches on other potentials found a form over 0.05 eV lower, in the bulk or at the boundary, in 1 of 20 random cases, and on the faces in 1 of 20. The wider cells were of NiAl, RuAl and TiN, the searches were in those, ZrN and TaN, and neither had a silicide or an antisite. An added guest in a conducting compound has many forms. ", "lab_check": "Too few measurements could be compared to pass or fail our segregation energies in conducting compounds. Against the only one, a loosely measured free energy in NiAl, r²SCAN bound the guest too strongly, by 438% of the measured size.", "clean_boundary": {"method": "r²SCAN", "crystal": "fluorite", "sigma": 3, "disorientation_deg": 60.0, "energy_J_m2": 0.712, "excess_volume_A": 0.14, "work_of_separation_J_m2": 3.52, "roomiest_hole_radius_A": 2.33, "roomiest_hole_radius_in_the_bulk_A": 2.3, "repeat_in_coincidence_cells": 1, "found_by": "A search of 869 trials on interatomic potentials, ranked by the learned PET-MAD, varied the grains' slide, the boundary's number of atoms and its repeat, at the crystal's composition. r²SCAN relaxed the lowest candidates, and this is the lowest of those that ended soundly, or the simplest that ties with it."}, "in_the_perfect_crystal": [{"form": "interstitial", "r²SCAN": {"nearest_site_of_the_clean_cell_A": 1.33, "guest_to_neighbours_A": {"Si": [1.65, 1.65], "Co": [1.98, 1.98]}, "guest_Voronoi_volume_A3": 10.4, "largest_move_of_the_host_A": 0.32, "guest_Bader_charge_e": -1.7}}], "at_the_boundary": [{"form": "interstitial, on the plane", "such_places_per_nm2": 2.89, "r²SCAN": {"nearest_site_of_the_clean_cell_A": 2.1, "guest_to_neighbours_A": {"Si": [1.76, 1.76, 1.82]}, "guest_Voronoi_volume_A3": 10.7, "largest_move_of_the_host_A": 0.52, "guest_Bader_charge_e": -1.76, "segregation_energy_eV": -1.28}}, {"form": "interstitial, on the plane", "such_places_per_nm2": 5.78, "r²SCAN": {"nearest_site_of_the_clean_cell_A": 1.49, "guest_to_neighbours_A": {"Si": [1.73, 1.76, 1.78]}, "guest_Voronoi_volume_A3": 12.3, "largest_move_of_the_host_A": 0.34, "guest_Bader_charge_e": -1.79, "segregation_energy_eV": -0.83}}, {"form": "interstitial, on the plane", "such_places_per_nm2": 2.89, "r²SCAN": {"nearest_site_of_the_clean_cell_A": 1.52, "guest_to_neighbours_A": {"Si": [1.78, 1.84, 1.95, 1.96]}, "guest_Voronoi_volume_A3": 11.3, "largest_move_of_the_host_A": 0.31, "guest_Bader_charge_e": -1.79, "segregation_energy_eV": -0.74}}, {"form": "interstitial, 0.7 Å from the plane", "such_places_per_nm2": 2.89, "r²SCAN": {"nearest_site_of_the_clean_cell_A": 1.11, "guest_to_neighbours_A": {"Si": [1.7, 1.75], "Co": [1.88]}, "guest_Voronoi_volume_A3": 12.6, "largest_move_of_the_host_A": 0.77, "guest_Bader_charge_e": -1.59, "segregation_energy_eV": -0.66}}, {"form": "interstitial, 0.7 Å from the plane", "such_places_per_nm2": 5.78, "r²SCAN": {"nearest_site_of_the_clean_cell_A": 1.37, "guest_to_neighbours_A": {"Si": [1.68, 1.68], "Co": [2.03]}, "guest_Voronoi_volume_A3": 12.3, "largest_move_of_the_host_A": 0.42, "guest_Bader_charge_e": -1.64, "segregation_energy_eV": -0.58}}, {"form": "interstitial, on the plane", "such_places_per_nm2": 5.78, "r²SCAN": {"nearest_site_of_the_clean_cell_A": 1.7, "guest_to_neighbours_A": {"Si": [1.71, 1.74], "Co": [2.05]}, "guest_Voronoi_volume_A3": 11.5, "largest_move_of_the_host_A": 0.49, "guest_Bader_charge_e": -1.64, "segregation_energy_eV": -0.58}}], "lowest_form": {"segregation_energy_eV": {"r²SCAN": -1.28, "PBEsol": -1.46, "RPBE": -1.29}, "agreement": "The methods agree on the sign. In r²SCAN, PBEsol and RPBE the boundary binds the guest. They span 0.18 eV, or 12% of the largest."}, "cohesion": {"method": "The cell is parted at the weakest cut that was found for the clean boundary (others may be as weak) by 13 Å of vacuum, with a dipole correction, and relaxed. The change in the work of separation is the guest's energy on the faces less that in its lowest form at the boundary (Rice and Wang's measure), so a positive one strengthens it and a negative one embrittles it. This is ideal brittle parting, with no plasticity, and it matters only as far as the guest gathers there. r²SCAN relaxed 4 of the potential's forms on the faces.", "lab_check": "Too few measurements could be compared to pass or fail our changes to cohesion in conducting compounds. r²SCAN had the right sign for 0 of 2 guests that mechanical tests find to strengthen NiAl's boundaries, or for 2 of 2 with the guest left where the cut finds it. No other compound was checked.", "doubts": ["Some of these results are doubtful; see the notes after them."], "with_the_guest_in_its_lowest_form_on_or_just_under_either_face": {"form": "added, 0.4 Å beneath the outermost plane of a face that ends in Si, though open to the vacuum", "r²SCAN": {"guest_to_neighbours_A": {"Si": [1.68, 1.73]}, "largest_move_of_the_host_A": 0.5, "guest_Bader_charge_e": -1.66, "change_in_work_function_eV": -0.01, "segregation_energy_eV": -2.7}, "change_in_work_of_separation_eV_per_guest": {"r²SCAN": -1.42, "PBEsol": -1.19, "RPBE": -1.4}, "at_this_coverage": {"r²SCAN": {"J_m2": -0.22, "percent_of_the_clean_work": -6.2}}, "agreement": "The methods agree on the sign. In r²SCAN, PBEsol and RPBE it lowers the work of separation of the boundary. They span 0.23 eV, or 16% of the largest."}, "with_the_guest_left_where_that_cut_finds_it": {"form": "added, in the outermost plane of a face that ends in Si", "r²SCAN": {"guest_to_neighbours_A": {"Si": [1.84, 1.85, 1.88]}, "largest_move_of_the_host_A": 0.45, "guest_Bader_charge_e": -1.69, "change_in_work_function_eV": -0.13, "segregation_energy_eV": -2.3}, "change_in_work_of_separation_eV_per_guest": {"r²SCAN": -1.02, "PBEsol": -0.93, "RPBE": -1.0}, "at_this_coverage": {"r²SCAN": {"J_m2": -0.16, "percent_of_the_clean_work": -4.5}}, "agreement": "The methods agree on the sign. In r²SCAN, PBEsol and RPBE it lowers the work of this parting, which isn't the easiest. They span 0.09 eV, or 9% of the largest."}, "notes_on_the_results": {"doubts": ["So its faces are metastable, and the value of a guest that disturbs them is unsure by up to about 0.9 eV."]}}, "structure": {"about": "The lowest form at the boundary, relaxed in r²SCAN, in Å, from the guest outwards. The boundary is normal to z.", "cell": [[11.276, 0.0, 0.0], [0.0, 9.207, 0.0], [0.0, 0.0, 24.144]], "atoms": "O 0.00 0.00 0.00; Si 1.60 -0.72 -0.17; Si -1.60 -0.72 -0.17; Si 0.00 1.55 0.96; Si 0.00 -2.14 -1.63; Co -2.01 1.94 -0.12; Co 2.00 1.94 -0.12; Si 1.96 0.39 2.03; Si -1.96 0.39 2.03; Si 0.00 2.59 -1.34; Si 0.00 -2.89 0.77; Si 1.89 1.10 -2.35; Si -1.89 1.10 -2.35; Co -1.87 -1.94 1.80; Co 1.86 -1.94 1.80; Co 1.89 -1.21 -2.36; Co -1.89 -1.21 -2.36; Si 0.00 -1.24 3.03; Co 0.00 1.04 3.12; Si 0.00 -0.44 -3.52; Co 0.00 1.84 -3.48; Co 0.00 3.94 0.89; Si 3.90 1.82 1.07; Si -3.90 1.82 1.08; Si 3.76 -2.04 -1.47; Si -3.76 -2.04 -1.47; Co 0.00 -4.31 -1.40; Si -1.90 4.13 -0.48; Si 1.90 4.14 -0.48; Si 0.00 3.36 3.10; Si 1.94 -3.55 -2.49; Si -1.94 -3.55 -2.48; Si 3.76 -2.82 0.84; Si -3.77 -2.82 0.84; Si 3.81 2.53 -1.40; Si -3.81 2.53 -1.40; Si 1.88 1.86 4.22; Si -1.88 1.86 4.22; Si -3.74 -1.25 3.04; Si 3.74 -1.25 3.04; Co 3.79 1.05 3.15; Co -3.79 1.05 3.15; Si -1.83 -4.27 2.04; Si 1.83 -4.27 2.04; Si 3.74 -0.43 -3.54; Si -3.74 -0.43 -3.54; Si -1.88 -2.71 4.09; Si 1.88 -2.71 4.09; Si 0.00 0.34 5.29; Si -1.88 -1.97 -4.60; Si 1.88 -1.97 -4.60; Si 0.00 4.14 -3.56; Co 3.74 1.87 -3.56; Co -3.75 1.87 -3.56; Co 0.00 -1.97 5.19; Co 3.66 4.08 0.96; Co -3.67 4.09 0.97; Si 1.86 2.61 -4.63; Si -1.86 2.61 -4.63; Si 5.64 -1.00 -0.08; Co -5.64 1.30 -0.30; Si 0.00 1.09 -5.69; Co 0.00 -1.21 -5.68; Co 3.87 -4.32 -1.35; Co -3.87 -4.32 -1.35; Si 3.76 3.39 3.14; Si -3.77 3.39 3.14; Si 5.64 0.30 2.03; Co 1.87 4.18 4.17; Co -1.87 4.18 4.17; Co 5.64 -1.12 -2.33; Co 5.64 -2.01 1.89; Si 5.64 1.11 -2.60; Si -3.76 0.34 5.32; Si 3.77 0.34 5.32; Co -1.89 -4.28 -4.61; Co 1.89 -4.28 -4.62; Si -3.77 4.16 -3.55; Si 3.77 4.16 -3.55; Si -1.87 -1.19 6.30; Si 1.87 -1.19 6.31; Si 0.00 -3.52 -5.69; Co -3.75 -1.97 5.22; Co 3.75 -1.97 5.22; Co -1.88 1.12 6.39; Co 1.88 1.12 6.39; Si 5.64 3.75 -0.22; Si 0.00 -4.27 5.27; Co -3.76 -1.21 -5.68; Co 3.76 -1.21 -5.68; Si -3.75 1.09 -5.74; Si 3.75 1.09 -5.74; Si -1.88 -0.45 -6.78; Si 1.88 -0.45 -6.78; Si 5.64 -3.49 -2.51; Si 5.64 1.87 4.26; Co -1.87 1.85 -6.82; Co 1.87 1.85 -6.82; Si 5.64 -4.31 2.04; Si -1.88 3.42 6.36; Si 1.88 3.42 6.36; Si -5.64 -2.73 4.13; Si -5.64 -1.95 -4.58; Si -3.75 -3.51 -5.70; Si 3.76 -3.51 -5.70; Si 0.00 1.89 7.48; Si 3.75 -4.27 5.27; Si -3.75 -4.27 5.27; Si 5.64 2.64 -4.67; Si 0.00 -2.72 7.39; Si 0.00 -1.99 -7.84; Si -1.88 4.15 -6.78; Si 1.88 4.15 -6.78; Co 5.64 4.18 4.19; Si 0.00 2.59 -7.94; Co -5.64 -4.25 -4.63; Si -5.64 -1.20 6.31; Co 0.00 4.18 7.46; Si -3.75 1.89 7.49; Si 3.76 1.89 7.49; Co -5.64 1.11 6.42; Si -3.76 -2.73 7.40; Si 3.76 -2.73 7.40; Si -1.88 0.36 8.53; Si 1.88 0.36 8.53; Si -5.64 -0.45 -6.78; Co -1.87 -1.95 8.48; Co 1.88 -1.95 8.48; Si -3.76 -1.99 -7.85; Si 3.76 -1.99 -7.85; Co 0.00 -4.30 -7.85; Co -5.64 1.85 -6.84; Si -3.75 2.59 -7.94; Si 3.75 2.59 -7.94; Si -5.64 3.42 6.37; Co -1.88 -1.19 -8.95; Co 1.88 -1.19 -8.95; Si -1.88 1.09 -8.99; Si 1.88 1.09 -8.99; Co -3.75 4.18 7.47; Co 3.76 4.18 7.47; Si 0.00 -1.17 9.51; Si 1.88 -4.24 8.53; Si -1.88 -4.24 8.53; Co -3.76 -4.30 -7.86; Co 3.76 -4.30 -7.86; Si -5.64 4.15 -6.79; Co 0.00 1.11 9.71; Si -1.88 -3.53 -8.93; Si 1.88 -3.53 -8.93; Si 0.00 -0.53 -10.10; Si -5.64 0.36 8.54; Si 0.00 3.52 9.63; Si -3.75 -1.17 9.51; Si 3.76 -1.17 9.51; Co 0.00 1.81 -10.19; Co -5.63 -1.95 8.48; Co -3.75 1.11 9.72; Co 3.76 1.11 9.72; Co -5.64 -1.19 -8.95; Si -5.64 1.09 -9.00; Si -3.76 -0.53 -10.10; Si 3.76 -0.53 -10.10; Si 0.00 4.13 -9.99; Si -3.76 3.51 9.63; Si -1.88 2.00 10.57; Si 1.88 2.00 10.57; Si 3.76 3.51 9.63; Co -3.76 1.80 -10.19; Co 3.76 1.80 -10.19; Si -5.64 -4.24 8.53; Si -1.88 -2.55 10.66; Si 1.88 -2.55 10.66; Si -5.64 -3.53 -8.93; Si -1.88 -2.00 -11.02; Si 1.88 -2.00 -11.02; Si -3.76 4.13 -9.99; Si 3.76 4.13 -9.99; Si -1.88 2.62 -11.23; Si 1.88 2.62 -11.23; Co -1.88 4.29 10.75; Co 1.88 4.29 10.75; Co 0.00 -1.56 11.81; Si 0.00 0.83 11.94; Co -1.88 -4.31 -11.05; Co 1.88 -4.31 -11.05; Si -5.64 2.00 10.57; Si -5.64 -2.55 10.66; Si 0.00 -3.94 11.79; Co -3.76 -1.56 11.81; Co 3.76 -1.56 11.81; Si -5.64 -2.00 -11.02; Si -3.76 0.83 11.94; Si 3.76 0.83 11.94; Si -5.64 2.62 -11.23; Co -5.64 4.29 10.75; Si -3.76 -3.94 11.79; Si 3.76 -3.94 11.79; Co -5.64 -4.31 -11.05"}, "run_times": ["relaxations with the learned potential PET-MAD, which propose the guest's sites, 3 runs (96 to 198 atoms): 169 to 523 s each on 16 vCPUs (AMD EPYC, Intel Xeon).", "r²SCAN relaxation, 3 runs (96 to 97 atoms): 111 to 229 s each on 8 vCPUs (AMD EPYC).", "r²SCAN single point, with a search for lower electronic states, in the DFT code, 2 runs (96 to 97 atoms): 536 to 578 s each on 8 vCPUs (AMD EPYC).", "PBEsol stresses of the perfect crystal, for its lattice, in the DFT code (3 atoms): 6 s on 16 vCPUs (AMD EPYC).", "PBEsol single point, with a search for lower electronic states, in the DFT code, 2 runs (96 to 97 atoms): 272 to 289 s each on 8 vCPUs (AMD EPYC).", "RPBE stresses of the perfect crystal, for its lattice, in the DFT code (3 atoms): 6 s on 16 vCPUs (AMD EPYC).", "RPBE single point, with a search for lower electronic states, in the DFT code, 2 runs (96 to 97 atoms): 237 to 294 s each on 8 vCPUs (AMD EPYC).", "r²SCAN relaxation, 12 runs (198 to 199 atoms): 202 to 359 s each on 16 vCPUs (AMD EPYC, Intel Xeon).", "r²SCAN single point, with a search for lower electronic states, in the DFT code, 7 runs (198 to 199 atoms): 926 to 1,468 s each on 16 vCPUs (AMD EPYC).", "PBEsol single point, with a search for lower electronic states, in the DFT code, 2 runs (198 to 199 atoms): 670 to 680 s each on 16 vCPUs (AMD EPYC).", "RPBE single point, with a search for lower electronic states, in the DFT code, 2 runs (198 to 199 atoms): 691 to 783 s each on 16 vCPUs (AMD EPYC).", "r²SCAN relaxation, 4 runs (199 atoms): 15 to 24 s each on one H200.", "r²SCAN single point, with a search for lower electronic states, in the DFT code, 4 runs (198 to 199 atoms): 90 to 120 s each on one H200.", "PBEsol single point, with a search for lower electronic states, in the DFT code, 3 runs (198 to 199 atoms): 44 to 47 s each on one H200.", "RPBE single point, with a search for lower electronic states, in the DFT code, 3 runs (198 to 199 atoms): 38 to 43 s each on one H200."]}